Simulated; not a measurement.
{"formula": "NdVO4", "space_group": "I4_1/amd", "property": "an insulator's quasiparticle gap, as photoemission measures it", "method": {"name": "G₀W₀, starting from the crystal as relaxed in r²SCAN", "program": "dft", "settings": {"start": "PBE"}, "as_run": ["G₀W₀ from PBE, by the DFT code, on the structure that r²SCAN relaxed in the DFT code, with the screening's full dependence on frequency and without spin–orbit coupling or phonons."], "by_quantity": ["band gap, least direct gap: G₀W₀ from PBE"], "in_general": "One step of many-body perturbation theory corrects a starting functional's band edges for screened exchange and correlation. Excitons, phonons and spin–orbit coupling, which usually lower absorption edges, are left out. Started from r²SCAN it averaged 0.1 eV above 24 simple solids' measured gaps, and started from HSE06 0.3, scattering by 0.2. Those tests extrapolated the basis, where this calculation takes the DFT code's correction for it, and their errors needn't hold where compact d or f levels form a band edge. The DFT code calculates the quasiparticle levels. Our own scripts extrapolate them in k-points, apply the DFT code's correction for the incomplete basis, interpolate the corrections onto the crystal's denser bands, and for heavy atoms may estimate spin–orbit coupling from its effect in r²SCAN.", "caveats": ["One step of GW depends on its start. From PBE it usually leaves gaps too narrow, most with shallow filled d levels, or where it more than doubles PBE's gap.", "Our PAW files hold the 4f electrons of Nd in the core, as those of a trivalent ion, so its 4f moments and levels are left out unless a method treats that shell by name."]}, "notes": ["G₀W₀ from PBE, by the DFT code, on the structure that r²SCAN relaxed in the DFT code, with the screening's full dependence on frequency and without spin–orbit coupling or phonons."], "caution": "Some of these results are doubtful; see the notes after them.", "values": {"band_gap_by_G₀W₀_from_PBE_in_eV": 4.94, "least_direct_gap_by_G₀W₀_from_PBE_in_eV": 4.94, "excess_of_the_least_direct_gap_over_the_band_gap_by_G₀W₀_from_PBE_in_eV": 0}, "structure": {"origin_choice": 2, "cell": {"a": 7.362, "c": 6.437}, "sites": [["Nd", "4a", 0, 0.75, 0.125], ["V", "4b", 0, 0.25, 0.375], ["O", "16h", 0, 0.0707, 0.2062]], "relaxed_in": "r²SCAN", "starting_structure": "a measured one from the Crystallography Open Database"}, "notes_on_the_results": {"notes": ["Band gap by G₀W₀: 4.94 eV, direct, at Γ. Other k-points, in another valley or along a flat band, lie so near an edge in energy that whether the gap is direct is too close to tell. Taken at face value, the valence band is 0.02 eV lower at a point near k = (0, 0, 0.29) than at Γ. Here k is in the reciprocal axes of the conventional cell.", "In PBE, G₀W₀'s two edge states lie 3.01 eV apart. With bare exact exchange in place of PBE's exchange and correlation they would lie 15.3 eV apart, so screening takes back 10.4 eV. The quasiparticles' weights Z are 0.73 at the top and 0.76 at the bottom.", "Convergence: 64 k-points, with the screening and the empty bands cut off at 100 eV, give an unconverged 5.20 eV between the final edge states. Extrapolating the mesh, from 32 and 64 points, changes that by 0.00 eV. The DFT code's own correction for the incomplete basis, taken from two further runs on that finer mesh, one without it and one with it and with the program's own choice of bands and screening cutoff, changes those states' separation by −0.25 eV. The numerical error is about ±0.25 eV, mostly from the basis. That error's share from the basis isn't measured for this crystal, but is taken as 40% of the correction, and at least 0.25 eV.", "The compact d levels of V converge very slowly with the basis in GW, so where they form a band edge, the gap rests on the DFT code's correction for that basis, and may be off by a few tenths of an eV. But its accuracy isn't established for V, where the error may be larger. The 4f electrons of Nd are held in the core, so this is the gap between the other bands, and any 4f level inside it is missed."], "on_the_method": {"caveats": ["The compact d levels of V converge very slowly with the basis in GW, so where they form a band edge, the gap rests on the DFT code's correction for that basis, and may be off by a few tenths of an eV. But its accuracy isn't established for V, where the error may be larger.", "The numerical error is about ±0.25 eV, mostly from the basis. That error's share from the basis isn't measured for this crystal, but is taken as 40% of the correction, and at least 0.25 eV."], "uncertainty_of_the_calculation": {"band gap": "0.25 eV"}}}, "run_times": {"this_calculation": ["G₀W₀@PBE quasiparticle energies with their ground state (12 atoms, 32 k-points, 444 bands, 100 eV screening cutoff): 3.9 min on 4 vCPUs (AMD EPYC).", "G₀W₀@PBE quasiparticle energies with their ground state (12 atoms, 4×4×4 k-mesh, 444 bands, 100 eV screening cutoff): 5.9 min on 16 vCPUs (AMD EPYC).", "G₀W₀@PBE quasiparticle energies without the basis correction, with their ground state (12 atoms, 4×4×4 k-mesh, 444 bands, 100 eV screening cutoff): 4.3 min on 4 vCPUs (Intel Xeon).", "G₀W₀@PBE quasiparticle energies with the basis correction, with their ground state (12 atoms, 4×4×4 k-mesh, 316 bands, 100 eV screening cutoff): 3.3 min on 4 vCPUs (Intel Xeon).", "r²SCAN single point with band energies (12 atoms, 45 k-points, bands at 10 k-points): 5 s on 4 vCPUs (AMD EPYC).", "Together these used 2.3 vCPU-hours."]}}